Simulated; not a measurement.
{"formula": "SrCaSnN", "space_group": "Cmcm", "property": "Bader charges", "method": {"name": "r²SCAN, with Bader's analysis of the density", "program": "our DFT code", "known_error": "In our tests on over 100 crystals, our DFT code's and VASP's mean charges of an element differed by 0.01 e in the median, and by about 0.3 e at most, in perchlorates, where our DFT code's match a calculation with all the electrons."}, "notes": ["A Bader charge is not an oxidation state: in a salt it's usually smaller, and in an alloy it also counts how the atoms share the space.", "Our own script averages the atoms' charges, and gives any maximum of the density on a bond between two like atoms of a non-metal or metalloid to those atoms.", "Electrons between the atoms, as in an electride, count as an atom's unless the density has a maximum there.", "The values leave out spin–orbit coupling."], "values": {"mean_charges_e": {"Sr": 1.35, "Ca": 1.39, "Sn": -0.74, "N": -2.0}, "mean_basin_volumes_Å3": {"Sr": 20.1, "Ca": 14.3, "Sn": 39.2, "N": 21.5}}, "structure": {"cell": {"a": 3.7, "b": 21.02, "c": 4.893}, "sites": [["Sr", "4c", 0, 0.1194, 0.25], ["Ca", "4c", 0, 0.2778, 0.25], ["Sn", "4c", 0, 0.4592, 0.25], ["N", "4c", 0, 0.7022, 0.25]], "relaxed_in": "r²SCAN", "starting_structure": "a calculated one, made by putting other elements into a structure from the Materials Project or the Crystallography Open Database and relaxing it with the learned potential PET-OMat"}, "ground_state": {"method": "r²SCAN", "program": "our DFT code", "energy_above_hull_meV_per_atom": 38, "magnetic_order": "none"}, "run_times": {"this_property": ["Our DFT code, r²SCAN single point with Bader charges (8 atoms, 450 k-points): 22 s on 4 vCPUs (AMD EPYC)."]}}